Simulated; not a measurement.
{"formula": "TiP4", "space_group": "C2/c", "property": "orbital make-up of the electronic states", "method": {"name": "r²SCAN, with Löwdin's projections of the states", "program": "our DFT code", "known_error": "In our tests on 61 crystals, our DFT code and VASP agreed within 0.05 eV on a centre and 1 point on a share nine times in ten, but another choice of orbitals often changes a share by 10 to 60% of itself, and typically moves a centre by 0.1 eV, or by 0.3 for an early metal's d and 0.7 for a metal's p."}, "notes": ["Our DFT code projects the states on free atoms' orbitals, made orthogonal by Löwdin's method, and our own script averages over energy, so counts and shares are approximate.", "A shell's centre is the mean energy of the middle 80% of its filled states, over all its element's atoms, and its marks are the means around their 10% and 90% points. Its count includes its share of the bonds, so a formally empty shell has one too.", "Energies are from the Fermi level, and states are counted down to −17 eV. A shell may have gaps between its marks, so its centre is a mean and needn't be a level. Weight in a distant band can pull a mark far out, and the centre too.", "Densities of states are of both spins, and are converged to about 5%, except beside narrow peaks and in dips. Those at the Fermi level are averaged over about 0.1 eV, so beside a steep edge they take in its tail.", "The rest of the states lies in shells that aren't named, such as most elements' outer s, or in no orbital, as between the atoms. Most metals' empty p shells aren't projected on, so their neighbours' counts and shares take in part of that weight.", "The remaining notes are on the crystal's structure and ground state.", "r²SCAN can give a metal moments that are too large, or that the real one lacks, and can choose the wrong order."], "caution": "The crystal's structure or ground state is in some doubt; see the notes after the results.", "values": {"filled_shells": {"Ti 3d": {"electrons_per_atom": 3.0, "centre_eV": -1.94, "lower_mark_eV": -6.1, "upper_mark_eV": -0.2}, "P 3p": {"electrons_per_atom": 3.5, "centre_eV": -4.67, "lower_mark_eV": -10.2, "upper_mark_eV": -1.8}}, "states_at_the_fermi_level_per_eV_per_atom": 0.36, "mean_states_per_eV_per_atom_in_ranges_from_the_fermi_level": {"−1.5 to 0 eV": 0.29, "−0.3 to 0 eV": 0.4, "0 to 0.3 eV": 0.39, "0 to 1.5 eV": 0.37}, "shares_at_the_fermi_level_percent": {"Ti 3d": 67, "P 3p": 23, "the rest": 10}, "states_at_the_fermi_level_per_eV_per_atom_of_its_element": {"Ti 3d": 1.2, "P 3p": 0.1}}, "structure": {"cell": {"a": 5.361, "b": 11.403, "c": 6.118, "beta": 112}, "sites": [["Ti", "4e", 0, 0.0641, 0.25], ["P", "8f", 0.2211, 0.2715, 0.8135], ["P", "8f", 0.2205, 0.4068, 0.3182]], "relaxed_in": "r²SCAN", "starting_structure": "a calculated one from the Alexandria database"}, "ground_state": {"method": "r²SCAN", "program": "our DFT code", "energy_above_hull_meV_per_atom": 55, "magnetic_order": "antiferromagnetic"}, "notes_on_the_results": {"notes": ["Within 1.5 eV of the Fermi level the density of states, per eV and atom and averaged over about 0.1 eV, is highest (0.50) at −0.65 eV. It stays above half of that from −0.88 to +1.03 eV. Within 1.5 eV of the Fermi level it is lowest (0.022) at −1.25 eV.", "The remaining notes are on the crystal's structure and ground state.", "In its magnetic order, a distortion strains the crystal by up to 0.4% and shifts atoms by up to 0.01 Å, which is averaged out in the structure that is given."]}, "run_times": {"this_property": ["Our DFT code, r²SCAN single point with density of states (20 atoms, 175 k-points, 768-point k-mesh for the density of states, spin-polarised): 1.8 min on 16 vCPUs (AMD EPYC)."]}}